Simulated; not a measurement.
{"formula": "BaIrAl4", "space_group": "Pmma", "property": "orbital make-up of the electronic states", "method": {"name": "r²SCAN, with Löwdin's projections of the states", "program": "our DFT code", "known_error": "In our tests on 61 crystals, our DFT code and VASP agreed within 0.05 eV on a centre and 1 point on a share nine times in ten, but another choice of orbitals often changes a share by 10 to 60% of itself, and typically moves a centre by 0.1 eV, or by 0.3 for an early metal's d and 0.7 for a metal's p."}, "notes": ["Our DFT code projects the states on free atoms' orbitals, made orthogonal by Löwdin's method, and our own script averages over energy, so counts and shares are approximate.", "A shell's centre is the mean energy of the middle 80% of its filled states, over all its element's atoms, and its marks are the means around their 10% and 90% points. Its count includes its share of the bonds, so a formally empty shell has one too.", "Energies are from the Fermi level, and states are counted down to −12 eV, or −17 for Ba 5p and Al 3p. A shell may have gaps between its marks, so its centre is a mean and needn't be a level. Weight in a distant band can pull a mark far out, and the centre too.", "Densities of states are of both spins, and are converged to about 5%, except beside narrow peaks and in dips. Those at the Fermi level are averaged over about 0.1 eV, so beside a steep edge they take in its tail.", "The rest of the states lies in shells that aren't named, such as most elements' outer s, or in no orbital, as between the atoms. Most metals' empty p shells aren't projected on, so their neighbours' counts and shares take in part of that weight.", "The empty d shell of Ba is projected on for the shares, and not for the counts.", "The d shell of Ba is wide enough to take in part of the neighbours' states, so its weight at the Fermi level can be too high.", "These states are calculated without spin–orbit coupling, which would split Ba 5p and Ir 5d."], "values": {"filled_shells": {"Ba 5p": {"electrons_per_atom": 5.9, "centre_eV": -13.49, "lower_mark_eV": -13.7, "upper_mark_eV": -12.7}, "Ir 5d": {"electrons_per_atom": 8.2, "centre_eV": -3.39, "lower_mark_eV": -5.2, "upper_mark_eV": -1.4}, "Al 3p": {"electrons_per_atom": 2.3, "centre_eV": -3.17, "lower_mark_eV": -7.9, "upper_mark_eV": -0.5}}, "states_at_the_fermi_level_per_eV_per_atom": 0.35, "mean_states_per_eV_per_atom_in_ranges_from_the_fermi_level": {"−1.5 to 0 eV": 0.52, "−0.3 to 0 eV": 0.43, "0 to 0.3 eV": 0.24, "0 to 1.5 eV": 0.27}, "shares_at_the_fermi_level_percent": {"Al 3p": 55, "Ba 5d": 19, "Ir 5d": 14, "the rest": 12}, "states_at_the_fermi_level_per_eV_per_atom_of_its_element": {"Ba 5d": 0.4, "Ir 5d": 0.3, "Al 3p": 0.29}}, "structure": {"cell": {"a": 7.97, "b": 4.158, "c": 7.836}, "sites": [["Ba", "2e", 0.25, 0, 0.4027], ["Ir", "2e", 0.25, 0, 0.8353], ["Al", "2a", 0, 0, 0], ["Al", "2f", 0.25, 0.5, 0.0551], ["Al", "4j", 0.073, 0.5, 0.7508]], "relaxed_in": "r²SCAN", "starting_structure": "a calculated one, made by putting other elements into a structure from the Materials Project or the Crystallography Open Database and relaxing it with the learned potential PET-OMat"}, "ground_state": {"method": "r²SCAN", "program": "our DFT code", "energy_above_hull_meV_per_atom": 8, "magnetic_order": "none"}, "notes_on_the_results": {"notes": ["Within 1.5 eV of the Fermi level the density of states, per eV and atom and averaged over about 0.1 eV, is highest (0.62) at −1.05 eV. Within 1.5 eV of the Fermi level it is lowest (0.19) at +0.65 eV."]}, "run_times": {"this_property": ["Our DFT code, r²SCAN single point with density of states, 2 runs (12 atoms, 225 k-points, 1,296-point k-mesh for the density of states): 24 to 29 s each on 16 vCPUs (AMD EPYC).", "Of these, the runs added for the analysis of the shells (methods run: r²SCAN) used 6.4 vCPU-minutes.", "Of these, the runs added for the analysis of the Fermi level (methods run: r²SCAN) used 7.7 vCPU-minutes.", "A calculation may also rest on runs that weren't added for it."]}}